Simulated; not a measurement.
{"formula": "CsPb2VI8", "space_group": "P-1", "property": "orbital make-up of the electronic states", "method": {"name": "r²SCAN+U+rVV10 (U = 1 eV on V), with Löwdin's projections of the states", "program": "our DFT code", "known_error": "In our tests on eleven compounds of Cr to Ni, VASP's U, which acts on other orbitals than our DFT code's, gave the d states 1 to 9 points more of the valence edge, in one made the lowest empty state another band's, and moved the d states' centre up by up to 0.4 eV and the anion's p down by up to 0.6 in the five where those were compared, while another choice of orbitals often changes a share by 10 to 60% of itself."}, "notes": ["Our DFT code projects the states on free atoms' orbitals, made orthogonal by Löwdin's method, and our own script averages over energy, so counts and shares are approximate.", "A shell's centre is the mean energy of the middle 80% of its filled states, over all its element's atoms, and its marks are the means around their 10% and 90% points. Its count includes its share of the bonds, so a formally empty shell has one too.", "Energies are from the valence-band top, and states are counted down to −17 eV. A shell may have gaps between its marks, so its centre is a mean and needn't be a level. Weight in a distant band can pull a mark far out, and the centre too.", "The U lowers the filled states of the shell that it acts on and raises the empty ones, so these figures depend on its size.", "The shares of the highest filled and the lowest empty state are means over any states that are degenerate with them. Those within 0.3 eV can differ, since a flatter band nearby can outweigh that state.", "The rest of the states lies in shells that aren't named, such as most elements' outer s, or in no orbital, as between the atoms. Most metals' empty p shells aren't projected on, so their neighbours' counts and shares take in part of that weight.", "The empty d shell of Cs isn't projected on, so the other atoms' shares take in part of that weight.", "These states are calculated without spin–orbit coupling, which would split Cs 5p, I 5p and Pb 6p.", "The remaining notes are on the crystal's structure and ground state.", "In our tests on five chlorides and bromides, the gap in r²SCAN with a U was up to 1.5 eV too narrow.", "With spin–orbit coupling a gap in r²SCAN+U+rVV10 is usually too narrow, so it needn't be nearer the real one than the gap without.", "r²SCAN+U+rVV10 can choose the wrong magnetic order, or give one to a crystal that really has none."], "caution": "The crystal's structure or ground state is in some doubt; see the notes after the results.", "structure": {"cell": {"a": 7.817, "b": 7.445, "c": 8.92, "alpha": 72.92, "beta": 90.58, "gamma": 91.98}, "sites": [["Cs", "1a", 0, 0, 0], ["Pb", "2i", 0.4433, 0.4967, 0.2624], ["V", "1g", 0, 0.5, 0.5], ["I", "2i", 0.0436, 0.4154, 0.2198], ["I", "2i", 0.2515, 0.2452, 0.6295], ["I", "2i", 0.2489, 0.7896, 0.4116], ["I", "2i", 0.4495, 0.7806, 0.9337]], "relaxed_in": "r²SCAN+U+rVV10 (U = 1 eV on V)", "starting_structure": "a calculated one from the Alexandria database"}, "values": {"filled_shells": {"Cs 5p": {"electrons_per_atom": 6.0, "centre_eV": -7.63, "lower_mark_eV": -7.7, "upper_mark_eV": -7.6}, "Pb 6s": {"electrons_per_atom": 2.0, "centre_eV": -7.06, "lower_mark_eV": -8.6, "upper_mark_eV": -2.1}, "Pb 6p": {"electrons_per_atom": 1.6, "centre_eV": null, "lower_mark_eV": null, "upper_mark_eV": -1.0}, "V 3d": {"electrons_per_atom": 3.5, "centre_eV": -1.73, "lower_mark_eV": -3.2, "upper_mark_eV": -0.5}, "I 5p": {"electrons_per_atom": 5.3, "centre_eV": -1.6, "lower_mark_eV": -3.1, "upper_mark_eV": -0.4}}, "shares_within_0.3_eV_of_the_valence_band_top_percent": {"I 5p": 87, "V 3d": 6, "Pb 6s": 5, "Pb 6p": 1, "the rest": 1}, "shares_within_0.3_eV_of_the_conduction_band_bottom_percent": {"V 3d": 84, "I 5p": 13, "Pb 6p": 1, "the rest": 1}, "shares_of_the_highest_filled_state_percent": {"I 5p": 91, "Pb 6s": 6, "V 3d": 2, "Pb 6p": 1, "the rest": 1}, "shares_of_the_lowest_empty_state_percent": {"V 3d": 85, "I 5p": 11, "Pb 6p": 2, "the rest": 2}}, "ground_state": {"method": "r²SCAN+U+rVV10", "program": "our DFT code", "energy_above_hull_meV_per_atom": 34, "magnetic_order": "antiferromagnetic", "kind_of_order_is_decided_in_this_method": false}, "notes_on_the_results": {"notes": ["Part of Pb 6p lies far down, among the s bands, which pull its lower mark down to −11.2 eV, and can pull its centre too, which comes out at −3.18 eV, so neither is given as a value.", "The highest energy at which Cs 5p holds most of the states is −7.60 eV, with no empty range between that and the next filled states.", "The remaining notes are on the crystal's structure and ground state.", "The crystal's relaxation moved far from the starting structure.", "The magnetic order is undecided, since the lowest states are too close to rank with confidence.", "The electrons with a U may settle in several states, and this is the lowest that a search found in this cell.", "The ground state's band edges weren't searched for again with spin–orbit coupling, so its gap with that may be too wide."]}, "run_times": {"this_property": ["Our DFT code, r²SCAN+U+rVV10 single point with density of states (24 atoms, 36 k-points, 200-point k-mesh for the density of states, spin-polarised): 7.5 min on 16 vCPUs (Intel Xeon)."]}}